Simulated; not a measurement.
{"property": "core-level binding energies and their shifts (XPS)", "surface": "4H-SiC(0001), with one OH on each top Si atom", "species": "AlMe2(OiPr) (isopropoxodimethylaluminium), adsorbed whole. Its Al is bonded to 1 O of the surface. It accepts 2 hydrogen bonds.", "structure_from": "r²SCAN+rVV10 in our DFT code relaxed it, after a search with a learned potential. It's the lowest structure found in which the adsorbate stays whole, and its reactions, which may lead lower, weren't searched for. In that functional it lies at -1.47 eV from the clean slab and the free adsorbate.", "series": ["Core levels after adsorption of compounds of Al on 4H-SiC(0001), with one OH on each top Si atom, changing the ligands", "Core levels after adsorption of AlMe2(OiPr) on hydroxylated (0001) faces of semiconductors, changing the compound"], "slab": "The slab was cut from the bulk crystal, with 4 bilayers and an H-capped back. The lowest bilayer and its H are held. The best arrangements from annealing with the learned potential PET-MAD-S were at most 0.01 eV lower in DFT. Here its cell has 53 C, 48 Si, 37 H, 13 O and Al in all, on 0.98 nm², which makes 1.02 of the added species per nm². The full, ordered layer is an idealised ending. It ends on a hexagonally stacked bilayer, which is one of this polytype's two sorts of terrace.", "definition": "A binding energy is the energy that takes one electron out of that atom's core shell, with the other electrons relaxed and the nuclei held, as in the main line of an X-ray photoelectron spectrum (XPS). It counts from the clean face's vacuum level, with the substrate's own lines held where they are on the clean face, as spectra are aligned in practice. A measured spectrum counts from the sample's Fermi level, and so lies several eV lower, so it's the distances between the lines here, the substrate's included, that compare with one. A shift is this line less the other, so that a positive one is a higher binding energy. Its initial-state part is the change in the depth of the shell's Kohn–Sham level without a hole, and its final-state part is the rest, which is negative where the hole is better screened. Satellites, multiplets and vibrations are left out.", "method": "Plane-wave PAW DFT in VASP 6.6.1, in r²SCAN, HSE06 and PBEsol, all on that one structure, with a cutoff of 450 eV, real-space projectors, Gaussian smearing of 0.05 eV, the Γ point, and the Coulomb kernel cut off across the vacuum. The PAW files are C, Si_GW, H, O and Al_GW. Each energy is the difference of two self-consistent total energies, with and without the hole (ΔSCF). The hole is spherical and has no spin, and the rest of the core is frozen. The runs have no spin. The electron leaves the slab. Our own classical correction turns the thin slab, with a hole in every cell, into a thick solid with one hole. It treats the hole as a charge in a layered dielectric (after Komsa and Pasquarello, Phys. Rev. Lett. 110, 095505, 2013), whose permittivity is the slab's own answer to a field in r²SCAN. With a hole the bands' fillings are held, with few or no empty bands, so VASP's warnings of too few bands and of their order are expected. The energy is minimised until a step gains under 3 meV, or for at most 16 steps (twice, if those still gain over 30), in PBEsol from the ground state's orbitals, and then in each other functional from the last one's. That aims at the state which grows out of the ground state, though where the hole pulls an empty level down, electrons can drift into it. Charges are Bader's, from critic2, and count the hole's own. They're only a rough guide to a shift, since a hole makes its atom's basin swell, and the border between two atoms of one element moves easily. So a species' gain of Bader electrons overstates what the hole draws from the slab, most of all where its atom is bonded to the surface. A bond here is a distance within about 0.4 Å of the sum of two covalent radii.", "scale": "The calculation gives only differences, so each functional is made to match one measured line of each element, which no shift depends on: Al 2p3/2 at 72.7 eV from the Fermi level in aluminium (as given by Preobrajenski et al., 2021), with HSE06 made to match r²SCAN on AlCl3 gas instead; O 1s at 539.9 eV in H2O gas (as given by Ozaki et al., 2016); C 1s at 290.84 eV in CH4 gas (as given by Wang and Chong, 2025); Si 2p3/2 at 107.1 eV in SiH4 gas (our estimate from the 107.3 eV that Ozaki et al., 2016 give for Si 2p, which we take for the doublet's centre). ", "known_errors": "Our lab check was on bare and ended faces of Si, Ge, diamond and SiC, small organic molecules on Si and Ge, and bare III–V faces. r²SCAN missed 31 measured shifts between two lines of one element in one sample by 0.12 eV on average, or 25% of their mean size (HSE06 by 0.12 eV and PBEsol by 0.14 eV), and by 0.6 at most, and had the right sign in 24 of the 25 of 0.2 eV or more. It missed 6 distances between lines of unlike elements by 0.17 eV on average, or 0.06% (HSE06 by 0.16 eV and PBEsol by 0.24 eV), and by 0.3 at most. In a change of those from one species or surface to another it missed by 0.23 eV, or 25% of the changes' mean size. That met our own marks. It had no case like this one, with such a species on this sort of substrate, so these values' errors may be larger. The scale of Al is set in a metallic crystal, and carries over to other materials less well. On such scales r²SCAN's binding energies of gases were off from measurements by -0.1 to +0.1 eV for Sn, -1.2 to -0.3 eV for Ti, -1.1 to -0.3 eV for Cr, +0.3 to +0.4 eV for Fe and +0.2 to +0.9 eV for Co (at most 0.3%), and no other element was tested. A distance between such a line and another element's has that error too, and shifts between like compounds should be surer. On the molecules by which we chose the PAW files, r²SCAN's shifts differed on average from those of all-electron PySCF, whose whole core relaxes, by 0.15 eV for Al (6%; 6 molecules; 0.09 eV in the final-state part alone), 0.03 eV for O (2%; 8 molecules; 0.05 eV in the final-state part alone), 0.05 eV for C (1%; 10 molecules; 0.03 eV in the final-state part alone) and 0.18 eV for Si (7%; 6 molecules; 0.11 eV in the final-state part alone). In tests on a few insulators and semiconductors, a line moved by 0.03 eV on average and 0.16 at most with the holes twice as far apart, at the same coverage (21 holes, in PBEsol); by 0.03 eV on average and 0.10 at most with a thicker slab (9 holes, in PBEsol); by 0.01 eV on average and 0.08 at most with a finer k-mesh (15 holes, in PBEsol); by 0.03 eV on average and 0.13 at most with a cutoff of 600 eV and exact projectors (9 holes, in r²SCAN). Between our thin slabs of one compound, the distance of the substrate's own lines from each other varies by up to about 0.4 eV (0.7 in SrTiO₃). No shift of a surface species from a free molecule was checked against measurements, and such a one also has the error of the face's vacuum level. The lines are for this coverage, and include the field of the species in the other cells. In three PBEsol tests outside metals, a quarter of the coverage moved a line by 0.14 to 0.37 eV, or 14 to 27% of the species' change to the vacuum level. A line also depends on its structure: bonds 0.02 Å shorter moved one molecule's Hf 4f by 0.22 eV.", "substrate": {"about": "Its own lines are of a hole on one atom near the clean slab's middle, which is only 6 Å under its outermost atoms, moved by their initial-state shifts to the mean of that element's atoms there.", "binding_energy_eV": {"Si 2p3/2": {"r²SCAN": 105.33, "HSE06": 105.47, "PBEsol": 105.29}, "C 1s": {"r²SCAN": 287.65, "HSE06": 287.85, "PBEsol": 287.87}}, "electronic_permittivity_in_the_slab's_middle_in_r²SCAN": 6.6, "change_of_the_vacuum_level_from_the_clean_face's_in_r²SCAN_eV": 0.12}, "lines": [{"line": "Al 2p3/2", "atom": "Al1", "which_is": "Al in AlMe2(OiPr), bonded to O and 2 C, and to O of the surface", "atoms_like_it_with_itself": 1, "bond_lengths_ang": {"O": [1.79], "C": [1.96, 1.96], "surface O": [1.93]}, "height_over_the_clean_face's_outermost_heavy_atom_ang": 1.9, "binding_energy_eV": {"r²SCAN": 77.92, "HSE06": 77.87, "PBEsol": 77.81}, "shifts": [{"from": "free AlMe2(OiPr)'s Al bonded to O and 2 C", "eV": {"r²SCAN": -1.52, "HSE06": -1.56, "PBEsol": -1.56}, "initial-state_part_in_r²SCAN_eV": -0.32, "final-state_part_in_r²SCAN_eV": -1.2}], "in_r²SCAN": {"bader_charge_without_and_with_the_hole_e": [2.36, 2.57], "species'_gain_of_bader_electrons_with_the_hole": 0.15, "correction_for_the_hole's_images_already_included_eV": 3.9}}, {"line": "O 1s", "atom": "O2", "which_is": "O in AlMe2(OiPr), bonded to C and Al", "atoms_like_it_with_itself": 1, "bond_lengths_ang": {"C": [1.45], "Al": [1.79]}, "hydrogen_bonds": ["accepted from O, 1.60 Å from the H", "accepted from O, 1.62 Å from the H"], "height_over_the_clean_face's_outermost_heavy_atom_ang": 1.8, "binding_energy_eV": {"r²SCAN": 536.15, "HSE06": 536.11, "PBEsol": 536.28}, "shifts": [{"from": "free AlMe2(OiPr)'s O bonded to C and Al", "eV": {"r²SCAN": -0.65, "HSE06": -0.64, "PBEsol": -0.64}, "initial-state_part_in_r²SCAN_eV": 0.6, "final-state_part_in_r²SCAN_eV": -1.25}], "in_r²SCAN": {"bader_charge_without_and_with_the_hole_e": [-1.35, -0.79], "species'_gain_of_bader_electrons_with_the_hole": 0.14, "correction_for_the_hole's_images_already_included_eV": 3.89}}, {"line": "C 1s", "atom": "C3", "which_is": "C in AlMe2(OiPr), bonded to 3 H and Al", "atoms_like_it_with_itself": 2, "bond_lengths_ang": {"H": [1.09, 1.09, 1.1], "Al": [1.96]}, "height_over_the_clean_face's_outermost_heavy_atom_ang": 2.8, "binding_energy_eV": {"r²SCAN": 287.8, "HSE06": 287.83, "PBEsol": 287.89}, "shifts": [{"from": "the substrate's own line", "eV": {"r²SCAN": 0.15, "HSE06": -0.02, "PBEsol": 0.02}, "initial-state_part_in_r²SCAN_eV": -1.64, "final-state_part_in_r²SCAN_eV": 1.79}, {"from": "free AlMe2(OiPr)'s C bonded to 3 H and Al", "eV": {"r²SCAN": -1.78, "HSE06": -1.78, "PBEsol": -1.78}, "initial-state_part_in_r²SCAN_eV": -0.7, "final-state_part_in_r²SCAN_eV": -1.08}], "in_r²SCAN": {"bader_charge_without_and_with_the_hole_e": [-0.71, -1.36], "species'_gain_of_bader_electrons_with_the_hole": 0.08, "range_of_the_like_atoms'_initial-state_shifts_from_this_one_eV": [0.0, 0.07], "correction_for_the_hole's_images_already_included_eV": 4.02}}, {"line": "C 1s", "atom": "C4", "which_is": "C in AlMe2(OiPr), bonded to H, O and 2 C", "atoms_like_it_with_itself": 1, "bond_lengths_ang": {"H": [1.1], "O": [1.45], "C": [1.52, 1.52]}, "height_over_the_clean_face's_outermost_heavy_atom_ang": 3.0, "binding_energy_eV": {"r²SCAN": 291.2, "HSE06": 291.25, "PBEsol": 291.23}, "shifts": [{"from": "the substrate's own line", "eV": {"r²SCAN": 3.55, "HSE06": 3.4, "PBEsol": 3.36}, "initial-state_part_in_r²SCAN_eV": 1.72, "final-state_part_in_r²SCAN_eV": 1.83}, {"from": "free AlMe2(OiPr)'s C bonded to H, O and 2 C", "eV": {"r²SCAN": -0.69, "HSE06": -0.69, "PBEsol": -0.71}, "initial-state_part_in_r²SCAN_eV": 0.35, "final-state_part_in_r²SCAN_eV": -1.04}], "in_r²SCAN": {"bader_charge_without_and_with_the_hole_e": [0.51, -0.57], "species'_gain_of_bader_electrons_with_the_hole": 0.09, "correction_for_the_hole's_images_already_included_eV": 4.05}}, {"line": "C 1s", "atom": "C5", "which_is": "C in AlMe2(OiPr), bonded to 3 H and C", "atoms_like_it_with_itself": 2, "bond_lengths_ang": {"H": [1.09, 1.09, 1.09], "C": [1.52]}, "height_over_the_clean_face's_outermost_heavy_atom_ang": 3.0, "binding_energy_eV": {"r²SCAN": 289.46, "HSE06": 289.47, "PBEsol": 289.46}, "shifts": [{"from": "the substrate's own line", "eV": {"r²SCAN": 1.81, "HSE06": 1.62, "PBEsol": 1.59}, "initial-state_part_in_r²SCAN_eV": -0.27, "final-state_part_in_r²SCAN_eV": 2.08}, {"from": "free AlMe2(OiPr)'s C bonded to 3 H and C", "eV": {"r²SCAN": -0.84, "HSE06": -0.83, "PBEsol": -0.86}, "initial-state_part_in_r²SCAN_eV": 0.2, "final-state_part_in_r²SCAN_eV": -1.04}], "in_r²SCAN": {"bader_charge_without_and_with_the_hole_e": [0.05, -1.12], "species'_gain_of_bader_electrons_with_the_hole": 0.07, "correction_for_the_hole's_images_already_included_eV": 4.05}}, {"line": "O 1s", "atom": "O6", "which_is": "surface O bonded to H and Si, and to Al of the species", "atoms_like_it_with_itself": 1, "bond_lengths_ang": {"H": [1.01], "Si": [1.72], "species Al": [1.93]}, "hydrogen_bonds": ["donated to O, 1.64 Å from the H"], "height_over_the_clean_face's_outermost_heavy_atom_ang": 0.1, "binding_energy_eV": {"r²SCAN": 537.6, "HSE06": 537.57, "PBEsol": 537.48}, "in_r²SCAN": {"bader_charge_without_and_with_the_hole_e": [-1.56, -0.95], "correction_for_the_hole's_images_already_included_eV": 3.52}}], "agreement_of_the_functionals": {"shifts_whose_sign_they_agree_on": 7, "shifts_whose_sign_they_disagree_on": 0, "other_shifts_within_0.1_eV_of_zero_in_one_or_more": 1, "their_mean_span": "0.09 eV, or 6% of the shifts' mean size"}, "clean_face's_top_atoms'_binding_energies_in_r²SCAN_eV": ["O bonded to H and Si, 0.0 Å deep: 536.83", "C bonded to 4 Si, 2.3 Å deep: 287.61"], "structure": {"about": "In Å, with z along the outward normal. The atoms with lines are numbered, and the rest of the species and the slab's nearest atoms follow.", "cell_ang": [[10.652, 0.0, 0.0], [-5.326, 9.225, 0.0], [0.0, 0.0, 26.0]], "atoms": ["Al1 0.00 0.00 0.00", "O2 1.78 0.10 -0.15", "C3 -0.76 1.59 0.85", "C4 2.52 0.12 1.09", "C5 3.61 -0.95 1.07", "O6 -0.36 0.30 -1.87", "H -1.84 1.69 0.71", "H -0.31 2.52 0.51", "H -0.61 1.54 1.94", "C -0.57 -1.71 0.78", "H -1.56 -2.04 0.44", "H -0.66 -1.58 1.86", "H 0.13 -2.53 0.61", "C 3.08 1.51 1.34", "H 3.57 1.56 2.31", "H 2.28 2.25 1.32", "H 3.81 1.77 0.57", "H 1.82 -0.13 1.91", "H 3.18 -1.93 0.87", "H 4.34 -0.72 0.29", "H 4.13 -0.98 2.03", "H -1.22 0.82 -1.76", "H 2.34 -0.94 -1.23", "H 2.27 1.18 -1.25", "Si -0.14 0.18 -3.57", "H 9.82 -2.66 -1.46", "H -0.79 3.70 -1.51", "H 4.61 0.82 -1.58", "H 4.51 -2.42 -1.55", "O 10.64 -2.84 -1.94", "O 2.79 -1.47 -1.93", "O 0.00 3.34 -1.94", "O 2.78 1.72 -1.92", "O -2.65 1.60 -1.96", "O 5.36 0.32 -1.95", "O 7.91 -1.44 -1.94", "C -1.00 1.73 -4.19", "H -3.43 1.19 -1.54", "H 7.11 -1.83 -1.56", "C -1.01 -1.35 -4.18", "H 4.51 3.67 -1.52", "C 1.65 0.16 -4.11", "O 5.32 -2.79 -1.94", "Si -2.78 1.70 -3.62", "O 5.32 3.34 -1.94"]}, "run_times": ["the ground state of a slab in VASP, in PBEsol and then r²SCAN and then HSE06, with its answer to a field (152 atoms): 1,106 s on 16 vCPUs (AMD EPYC).", "a core hole of a slab in VASP, in PBEsol and then r²SCAN and then HSE06, 6 runs (152 atoms): 615 to 843 s each on 16 vCPUs (AMD EPYC, Intel Xeon)."]}